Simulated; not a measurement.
{"formula": "NaBr", "space_group": "Fm-3m", "property": "infrared spectrum", "method": {"name": "r²SCAN+rVV10, from the harmonic vibrations at Γ and the Born charges, with the response to a field in r²SCAN", "program": "dft", "known_error": "In our tests of r²SCAN on 200 measured infrared and Raman lines of 41 crystals, half of the frequencies were within 1.6% and nine in ten within 7%, soft ones worst, but no intensity was compared with a measurement."}, "notes": ["By symmetry, the optical modes are T1u, seen in infrared spectra alone.", "The lines are at their harmonic, transverse frequencies. Stability away from Γ wasn't calculated. Intensities are areas, averaged over directions and for a mole of the formula as it's written. A relative one has the largest as 100. Only the main shares of the kinetic energy are given.", "The remaining notes are on the crystal's structure and ground state.", "The gap of a halide in r²SCAN+rVV10 is typically 25 to 35% too narrow, by our tests."], "values": {"infrared_active_lines": 1, "strongest_line_cm-1": 149, "its_intensity_km_per_mol": 199, "total_intensity_km_per_mol": 199, "highest_polar_longitudinal_frequency_cm-1": 214, "lines": [{"frequency_cm-1": 149, "symmetry": "T1u", "relative_intensity": 100, "raman_active": false, "kinetic_energy": "Na 78%, Br 22%"}]}, "measured": ["The measured highest infrared-active phonon that isn't an LO mode is 135 cm⁻¹, by far-infrared transmission, on a film (Fuller, thesis, 1965).", "A measured frequency includes anharmonicity, which a harmonic one leaves out, and a mode that the measurement doesn't see can lie higher.", "Measured: zone-centre LO phonon 202 cm⁻¹ (NaCl type, infrared reflection analysis).", "Measured: zone-centre LO phonon 209 cm⁻¹ (infrared reflectivity oscillator fit).", "Measured: zone-centre LO phonon 211 cm⁻¹ (300 K)."], "structure": {"cell": {"a": 5.897}, "sites": [["Na", "4a", 0, 0, 0], ["Br", "4b", 0.5, 0.5, 0.5]], "relaxed_in": "r²SCAN+rVV10", "starting_structure": "a measured one from the Crystallography Open Database"}, "ground_state": {"method": "r²SCAN+rVV10", "program": "dft", "energy_above_hull_meV_per_atom": 0, "magnetic_order": "none"}, "notes_on_the_results": {"notes": ["The Born charges, as means over directions and each element's atoms, are 1.10 for Na and −1.10 for Br. A flat surface's strongest phonon polariton, at which the permittivity is −1, lies at 199 cm⁻¹."]}, "run_times": {"this_property": ["r²SCAN+rVV10 finite-difference Γ-point phonons with their ground state (2 atoms, 6×6×6 k-mesh): 8 s on 4 vCPUs (Intel Xeon).", "r²SCAN DFPT permittivity and Born charges with their ground state (2 atoms, 6×6×6 k-mesh, further k-points of its own for the field's response): 6 s on 4 vCPUs (AMD EPYC).", "Together these used 56 vCPU-seconds."]}}